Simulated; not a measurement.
{"formula": "Sc2W4Zn3C3", "space_group": "C2/c", "property": "relaxed structure and formation energy", "method": {"name": "r²SCAN", "program": "our DFT code", "known_error": "On alloys and other crystals with few anions or none in our tests, it missed measured formation enthalpies by 0.05 eV per atom and volumes by 1.5% on average. Its competing phases and elements may have used any of our builds. Put on one zero, their energies agreed within 0.13 meV per atom in nine of ten, but about one magnetic run in fifty ended in another state."}, "notes": ["A learned potential took the relaxation's first steps, and DFT finished it. No distortion of lower symmetry was looked for, except any that an order of spins or orbitals brings, so the crystal may be unstable against one.", "The values with spin–orbit coupling rest on a further run, with no atom moved. All the others leave it out. In our tests on six compounds, our DFT code and VASP differed by 0.01 eV per atom on average in the coupling's effect on the formation energy.", "The hull is built from a list of measured and predicted phases of these elements, in the same method. Most of those were relaxed by a learned potential and then loosely by DFT, which in a few left the potential's cell as it was.", "In our tests the cohesive energies of 22 transition metals missed by 0.4 eV per atom on average, and a compound carries its elements' errors in proportion.", "The states at the Fermi level are averaged over about 0.1 eV.", "A label such as W1 counts that element's sites, in the structure's order.", "Our list of phases has no other structure of this formula, so none was compared."], "values": {"formation_energy_eV_per_atom": -0.291, "energy_above_hull_meV_per_atom": 27, "cohesive_energy_eV_per_atom": 5.89, "band_gap_eV": 0.0, "states_at_fermi_level_per_eV_per_atom": 0.42, "unenhanced_sommerfeld_coefficient_mJ_per_K2_per_mol_of_atoms": 0.99, "density_g_per_cm3": 10.56, "volume_Å3_per_atom": 13.85, "magnetic_order": "none", "formation_energy_with_spin_orbit_eV_per_atom": -0.28, "band_gap_with_spin_orbit_eV": 0.0, "states_at_fermi_level_with_spin_orbit_per_eV_per_atom": 0.43, "dimensions_of_bonding": 3, "is_polar": false, "nearest_neighbours_Å": {"W–C": 2.06, "Sc–C": 2.31, "Zn–Zn": 2.66}, "neighbours": {"Sc": "3 C (2 at 2.31 and 1 at 2.33 Å), 8 W at 3.02 to 3.15 Å, 6 Zn at 3.16 to 3.42 Å and 1 Sc at 3.41 Å", "W1 and W2": "3 C at 2.06 to 2.13 Å, 3 Zn at 2.74 to 2.78 Å, 5 W at 2.86 to 3.13 Å and 4 Sc at 3.02 to 3.15 Å", "Zn1 and Zn2": "4 Zn at 2.66 to 2.68 Å, 4 W at 2.74 to 2.78 Å and 4 Sc at 3.16 to 3.42 Å", "C1": "4 W at 2.07 Å and 2 Sc at 2.33 Å [CW₄Sc₂ octahedron]", "C2": "4 W (2 at 2.06 and 2 at 2.13 Å) and 2 Sc at 2.31 Å [CW₄Sc₂ octahedron, angles 84 to 97°]"}, "lowest_mixture_of_other_formulas": [{"formula": "Sc2W2C3", "space_group": "C2/m", "share_of_atoms": 0.48, "formation_energy_eV_per_atom": -0.507, "structure_is_from": "OQMD"}, {"formula": "Sc2Zn17", "space_group": "R-3m", "share_of_atoms": 0.279, "formation_energy_eV_per_atom": -0.212, "structure_is_by_analogy": true}, {"formula": "W", "share_of_atoms": 0.152}, {"formula": "WC", "space_group": "P-6m2", "share_of_atoms": 0.088, "formation_energy_eV_per_atom": -0.177, "structure_is_from": "the Materials Project"}], "energy_above_that_mixture_meV_per_atom": 27}, "structure": {"cell": {"a": 9.232, "b": 5.337, "c": 13.885, "beta": 103.58}, "sites": [["Sc", "8f", 0.0419, 0.0803, 0.8909], ["W", "8f", 0.1115, 0.4055, 0.0812], ["W", "8f", 0.2272, 0.4218, 0.4189], ["Zn", "4e", 0, 0.4317, 0.25], ["Zn", "8f", 0.2428, 0.1555, 0.2519], ["C", "4c", 0.25, 0.25, 0], ["C", "8f", 0.0842, 0.2523, 0.5001]], "relaxed_in": "r²SCAN", "before_relaxation": {"source": "a calculated one from the Open Quantum Materials Database", "space_group": "C2/c", "cell": {"a": 9.291, "b": 5.371, "c": 13.971, "beta": 103.54}, "sites": [["Sc", "8f", 0.0424, 0.0807, 0.8913], ["W", "8f", 0.1114, 0.4056, 0.0808], ["W", "8f", 0.2273, 0.4216, 0.4193], ["Zn", "4e", 0, 0.431, 0.25], ["Zn", "8f", 0.2424, 0.1548, 0.2518], ["C", "4c", 0.25, 0.25, 0], ["C", "8f", 0.0838, 0.2512, 0.5001]]}}, "notes_on_the_results": {"notes": ["Through its 3 C, Sc shares edges with 1 Sc and 2 W, and corners with 1 Sc (Sc–C–Sc 180°) and 8 W. Through its 3 C, each W shares edges with 1 Sc and 2 W, and corners with 4 Sc and 5 W (W–C–W 92 to 180°). That count leaves out Zn.", "The formation energy is relative to hcp Sc (ferromagnetic in r²SCAN, unlike the real metal; the moments lower that metal by about 40 meV per Sc atom), bcc W, hcp Zn and graphite.", "No lower state came from starting with parallel spins."]}, "run_times": {"relaxation_and_ground_state": ["The learned potential PET-MAD, first guess at the structure, which DFT may not use (24 atoms): 14 s on 4 vCPUs (AMD EPYC).", "Our DFT code, r²SCAN single point, 5 runs (24 atoms): from 9 s (96 k-points, light settings) to 26 s (300 k-points) on 16 vCPUs (AMD EPYC), summing to 86 s.", "Our DFT code, r²SCAN relaxation (24 atoms, 120 k-points, 5 steps): 22 s on 16 vCPUs (AMD EPYC).", "Our DFT code, r²SCAN single point with band energies (24 atoms, 160 k-points, bands at 164 k-points): 36 s on 16 vCPUs (AMD EPYC).", "Our DFT code, r²SCAN single point with density of states (24 atoms, 72 k-points, 576-point k-mesh for the density of states): 30 s on 16 vCPUs (AMD EPYC).", "Our DFT code, r²SCAN+SOC single point with density of states (24 atoms, 72 k-points, 576-point k-mesh for the density of states): 92 s on 16 vCPUs (AMD EPYC).", "Together these used 72 vCPU-minutes."]}}